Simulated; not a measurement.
{"film": "amorphous In–Ga–Zn oxide (In:Ga:Zn = 1:3:6)", "defect": "an oxygen vacancy", "method": "Plane-wave PAW DFT in VASP 6.6.1, with the potentials In_d, Ga_d_GW, Zn, O and H, at 450 eV, in a periodic amorphous cell of about 72 metal atoms, made self-consistent at the one k-point (¼, ¼, ¼). Each run begins with a rough one in PBEsol, which in a charged cell gives a BRMIX warning, as it starts from neutral atoms. Every run is a single point at a structure that r²SCAN relaxed in our DFT code, in a cell that a learned potential had quenched. A defect's structure is a minimum from a search about one site. It needn't be the lowest there, nor its charge the stable one. The cell has one defect for about 100 O, and a uniform background cancels any charge. Its O are matched to the perfect film's by the least movement, which also names any vacant site, and a distance from the defect is from the nearest of that site and its H. r²SCAN and LAK are meta-GGAs, and HSE06 is a screened hybrid. A quadrupole coupling, as NMR sees it, is C_Q = eQV_zz/h, where V_zz is the largest principal value in size of the electric field gradient at the nucleus, with the atoms at rest and no spin. η is that tensor's asymmetry, from 0 to 1, and near 1 the sign of C_Q means little. Q is 2.85783 for ²H, −25.58 for ¹⁷O, 772 for ¹¹⁵In, 107 for ⁷¹Ga and 122 for ⁶⁷Zn, in mb (Pyykkö, Mol. Phys. 116, 1328, 2018), the last good to 8%. The cores are frozen, so their polarisation is left out. The atoms described are any H, any hydroxyl's O, the nearest metal to any H on metal and, where electrons are trapped, the nearby metal or pair of metals whose spheres gain most s electrons in r²SCAN. Beside an H, those must also match the metals that hold the electrons in our DFT code. If that leaves no O or no metal, the most changed one is added, which is that within 4 Å whose 1s level the defect moves most, up or down. In, Ga and Zn count as bonded to O within 2.65, 2.35 and 2.5 Å, and to H within 2.45, 2.2 and 2.25, and H to O within 1.3.", "film's_making": "The film is modelled by 8 cubic, periodic and stoichiometric cells of 154 atoms, with no surface and no hydrogen of their own. A learned potential cooled each from a melt, at 10 K/ps from 1,900 to 700 K, at no pressure. r²SCAN relaxed the cells to zero pressure, though a cube keeps a shear stress of about 1 GPa, and aged them: it put a vacancy (neutral, and +2) or a proton at each O, or a hydride beside each metal atom, relaxed, undid that and relaxed again, and kept any form that was over 0.04 eV lower with no O–O or metal–metal bond. A wider search can still find lower ones. A sputtered or ALD film isn't made so, and its structure may differ.", "known_errors": "Against PySCF's r²SCAN with all electrons in 11 small molecules, the gradients at In, Ga and Zn were on average 10 to 12% too small with the usual potentials, and 2 to 4% with semicore ones, which free the next s and p shells. With either they were about 4% too small at O, and 3% too large at H. In four cells of amorphous InGaZnO₄, semicore potentials raised In's by 10%, Ga's by 9% and Zn's by 4%. No value here is corrected for that. In five defects' cells with the usual potentials, a cutoff of 600 eV or four k-points moved an element's in r²SCAN by under 1% on average. No larger cell was tried, and no second code has repeated a film.", "lab_check": "Against seven measured couplings of Zn, Ga and O in crystalline oxides and hydroxides, r²SCAN's median miss was 20%, which misses our bar of 15%, LAK's 20% and HSE06's 18%. r²SCAN's were 20 to 26% too small at three Ga, 43% at the one Zn, and up to 17% too large at three O. With semicore potentials, which we tried afterwards, its median miss was 18%. We found none at In or H, or in a film.", "series": "Quadrupole couplings: oxygen vacancies in amorphous In–Ga–Zn oxide (In:Ga:Zn = 1:3:6)", "cell": {"name": "cell 5, site 100", "atoms_with_no_defect": "In7 Ga21 Zn42 O84", "side_Å": 12.36, "film's_density_g/cm³": 5.44}, "charge": "+2", "metals_about_the_vacant_site_in_the_perfect_film": "GaZn3", "atoms_within_4_Å_of_the_defect_or_described_below,_by_their_numbers_in_this_cell,_xyz_in_Å": "the vacant site: 0.00 0.00 0.00; O 124: -0.46 -1.43 1.20; Zn 57: 0.95 -0.50 1.96; O 80: 0.82 2.04 -0.55; Ga 27: 1.42 0.65 -1.65; O 78: 1.83 -1.09 -1.06; Zn 32: 0.54 -2.44 -0.13; Zn 34: -2.11 -0.76 -1.24; O 90: -0.84 -2.15 -1.44; O 95: 2.25 0.82 1.54; O 136: -1.84 1.72 -1.42; Ga 16: 1.55 2.47 1.08; O 139: 0.43 0.68 -3.17; Ga 18: -0.63 3.08 -1.14; Zn 49: -1.41 1.06 2.94; O 127: -3.64 -0.24 -0.12; Ga 21: -1.59 -2.24 2.43; Zn 59: -3.18 1.83 -0.03; O 130: -2.46 -0.62 2.71; O 84: 0.36 0.11 3.71; O 116: 0.11 3.03 2.20; O 149: 3.26 1.00 -1.79; O 113: -2.62 2.20 1.84; O 146: -2.29 -0.48 -3.17; O 140: 1.46 -3.45 1.26", "about_this_form": ["A wider search in r²SCAN has since found a lower form at this site and charge.", "The film doesn't go back once this defect is undone, so its changes include a lasting rearrangement."], "nuclei": [{"nucleus": "¹⁷O of atom 78", "is": "the most changed O within 4 Å", "neighbours_(and_how_many_O_each_metal_has)": "Ga at 1.88 Å (4 O), Zn at 2.06 Å (4 O), Zn at 2.09 Å (4 O), In at 2.17 Å (5 O)", "from_the_defect_Å": 2.38, "in_the_perfect_film": "Zn at 1.96 Å (4 O), Zn at 1.97 Å (4 O), Ga at 2.01 Å (5 O), In at 2.13 Å (5 O)", "moved_from_there_Å": 0.31, "in_the_perfect_film_in_r²SCAN": {"C_Q_MHz": 2.19, "η": 0.6}, "C_Q_MHz": {"r²SCAN": -2.2, "LAK": -2.16, "HSE06": -2.23}, "η": {"r²SCAN": 0.73, "LAK": 0.66, "HSE06": 0.82}}, {"nucleus": "⁷¹Ga of atom 18", "is": "the most changed metal within 4 Å", "neighbours": "O at 1.82, 1.84, 1.85 and 1.88 Å; nearest metal Zn at 2.84 Å", "from_the_defect_Å": 3.35, "in_the_perfect_film": "O at 1.81, 1.83, 1.86 and 1.91 Å; nearest metal Zn at 2.88 Å", "moved_from_there_Å": 0.29, "in_the_perfect_film_in_r²SCAN": {"C_Q_MHz": 17.7, "η": 0.99}, "C_Q_MHz": {"r²SCAN": 18.0, "LAK": 17.9, "HSE06": 18.8}, "η": {"r²SCAN": 0.74, "LAK": 0.74, "HSE06": 0.74}}], "other_atoms_within_4_Å": {"columns": "the atom (and its neighbours), its distance from the defect in Å, C_Q in MHz in the perfect film in r²SCAN, the same here in r²SCAN, LAK and HSE06, and η here in r²SCAN", "rows": ["O 124 (GaZn2, was Ga2Zn) 1.93 -3.80 -4.95 -4.84 -5.05 0.55", "Zn 57 (3 O, was 4 O) 2.23 19.3 48.7 49.4 49.6 0.56", "O 80 (Ga3, was Ga3Zn) 2.27 2.78 5.65 5.20 5.93 0.36", "Ga 27 (4 O, was 5 O) 2.27 -10.5 17.0 17.1 17.8 0.60", "Zn 32 (4 O) 2.51 21.6 -23.4 -23.6 -24.9 0.95", "Zn 34 (3 O, was 5 O) 2.56 16.5 39.6 40.3 40.2 0.36", "O 90 (InZn2, was InZn3) 2.73 -2.88 4.36 4.04 4.56 0.17", "O 95 (Ga2Zn) 2.84 4.44 4.21 3.95 4.38 0.15", "O 136 (GaZn2, was GaZn3) 2.89 4.15 3.90 3.64 4.05 0.42", "Ga 16 (4 O) 3.11 14.4 -18.0 -18.0 -19.0 0.57", "O 139 (Ga2Zn) 3.27 4.43 4.49 4.27 4.66 0.69", "Zn 49 (4 O, was 5 O) 3.43 12.8 21.2 21.6 21.3 0.45", "O 127 (GaZn3) 3.66 2.86 -2.66 -2.49 -2.78 0.98", "Ga 21 (4 O) 3.67 11.7 12.5 12.4 12.8 0.73", "Zn 59 (4 O) 3.67 16.6 20.8 21.3 21.4 0.38", "O 130 (Ga2Zn) 3.71 6.15 5.58 5.27 5.74 0.24", "O 84 (GaZn3) 3.73 2.61 2.35 2.25 2.43 0.86", "O 116 (Ga2Zn, was Ga2Zn2) 3.75 3.64 3.99 3.82 4.14 0.55", "O 149 (InGa2) 3.85 5.11 4.86 4.46 5.10 0.33", "O 113 (Zn4) 3.88 1.77 2.28 2.30 2.22 0.36", "O 146 (Zn4) 3.94 1.16 1.67 -1.55 1.74 0.95", "O 140 (GaZn2) 3.95 -5.32 5.16 4.90 5.27 0.54"]}, "run_times": ["r²SCAN ground state, with core levels and field gradients, in VASP, 2 runs (153 to 154 atoms): 408 to 549 s each on 16 vCPUs (AMD EPYC).", "LAK ground state, with core levels and field gradients, in VASP (153 atoms): 905 s on 16 vCPUs (AMD EPYC).", "HSE06 ground state, with core levels and field gradients, in VASP (153 atoms): 2,838 s on 16 vCPUs (AMD EPYC)."]}